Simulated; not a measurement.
{"film": "organosilicate glass (SiCOH) with two methyl groups to three Si", "guest": "Ge", "charge": "0", "method": "Plane-wave PAW DFT in our DFT code, at Γ, in fixed periodic cells with one added atom of the guest. Many starts were proposed by a learned potential, and r²SCAN found every structure here, with a cutoff of 330 eV, coarse grids and a held total spin. Energies are single points at those structures, with a free spin and the program's search for lower electronic states, in r²SCAN, r²SCAN+rVV10 and PBEsol at 570 eV, and in HSE06 and DD-PBE0 at 510 eV. (The cutoffs are smooth, and the program's warnings quote their upper ends, 10% higher.) Another method may prefer another site, spin or path than r²SCAN's. DD-PBE0 is PBE0 with 1/ε∞ of exact exchange, here 0.48. A full shell with a wide gap was tested for a magnetic state only in r²SCAN. There is no spin–orbit coupling, and no thermal or zero-point term. A cell's highest filled and lowest empty Kohn–Sham levels are given where they lie at the guest, shifted for its images, which can put them outside the gap.", "cells": "The film is modelled by 5 periodic cells, with no surface, which were chosen from 12 for a low energy and a wide gap. Each was built from chosen groups, with no dangling bond, by Wooten, Winer and Weaire's bond switching on our own rough springs, at a chosen 1.45 g/cm³, so its chemistry is assumed, and a deposited film has more defects. The learned potential PET-MAD-S 1.6 then relaxed each, with or without a brief anneal, and kept whichever of 50 or more local disturbances lowered it, and r²SCAN+rVV10 relaxed it to zero stress. This record uses 4 of them.", "check_against_measurements": "This film and charge haven't been checked. In the method's main check, which it missed, singly charged ions' barriers in SiO₂ and As₂Se₃ were about a quarter too low. Six looser comparisons were from 56% too low to 31% too high, and four disputed or doubtful measurements were missed by factors of 2 to 9.", "known_errors": "Cells' barriers scatter by a median 21% of their mean. A missed chain leaves a barrier too high, and a missed site too low. Searched twice as hard from another seed, 11 barriers under 2.8 eV moved by a mean of 7% (37% at worst). Higher ones are usually too high: 11 moved by a mean of 12% (39% at worst), mostly downwards. The RPA, at r²SCAN's structures, differed from 113 full shells' barriers by a mean of 4%, and VASP's r²SCAN from 14 barriers by 1%. In cells four times as large, 9 barriers at charge +1 moved by a mean of 1.4%, and 3 other saddles weren't found again. Real films have rarer and deeper traps, and other defects, than a few small cells do.", "film_alone": {"atoms_in_a_cell": {"Si": 27, "C": 18, "O": 45, "H": 54}, "density_g_per_cm3": 1.6, "r²SCAN_permittivity_at_Γ_as_a_median_of_three_cells": {"static": 3.08, "optical": 2.09}, "gap_at_Γ_eV": {"r²SCAN": 6.3, "r²SCAN+rVV10": 6.16, "PBEsol": 5.66, "HSE06": 7.13, "DD-PBE0": 9.95}}, "definitions": "A cell's barrier is the highest top on the lowest chain of hops found that takes the guest from its lowest site to a site at least 10 Å away, and counts from the lowest site. The search, in r²SCAN, pulled the guest from the low sites in many directions, ran elastic bands between some of them, converged the saddles that mattered, and relaxed to both sides of each. The other methods were run only at the first site and r²SCAN's one or two highest tops, so they can miss their own highest. It's that atom's own barrier, with no field and no other defect. The charge is the whole cell's, and the barrier has no correction for its images. The film's strain energy is that of its atoms as they stand, with the guest taken away, over the untouched film. Its lasting change compares the last site with the first, each emptied and relaxed. Two of the film's atoms count as bonded up to 0.33 Å over their covalent radii's sum, unless both are Si, Ge, B or P and they share two or more N, O or C neighbours. A bond is listed as broken or made only if their distance also changes by over 0.5 Å, and a metal's contacts with metals, Si or Ge aren't listed.", "this_charge's_mean_energy_over_the_stablest_at_mid-gap_eV": {"r²SCAN": 0.0, "HSE06": 0.0}, "mean_barrier_eV": {"r²SCAN": 2.59, "r²SCAN+rVV10": 2.56, "PBEsol": 2.39, "HSE06": 2.68, "DD-PBE0": 2.88}, "methods_spread_percent_of_r²SCAN's": 19, "methods_agree_on_the_cells'_order": true, "rates": {"about": "log₁₀ of the rate a second of such a move, from each method's mean barrier, with an assumed prefactor of 10¹³ a second, no field, and the film and the charge unchanged. An error of 0.2 eV is 1.5 powers of ten at 400 °C.", "100 °C": {"r²SCAN": -22.0, "r²SCAN+rVV10": -21.6, "PBEsol": -19.3, "HSE06": -23.2, "DD-PBE0": -25.9, "r²SCAN's_slowest_and_fastest_cells": [-24.7, -18.2]}, "400 °C": {"r²SCAN": -6.4, "r²SCAN+rVV10": -6.2, "PBEsol": -4.9, "HSE06": -7.1, "DD-PBE0": -8.6, "r²SCAN's_slowest_and_fastest_cells": [-7.9, -4.3]}}, "by_cell": {"cell 1": {"search": "11 paths that a learned potential proposed, 137 pulls (23 of them drawing together atoms of the film that had lost a bond) and 18 bands met 183 sites and 41 converged saddles, in 13,540 force calls, of which the last 4,102 gained little or nothing.", "barrier_eV": {"r²SCAN": 2.54, "r²SCAN+rVV10": 2.54, "PBEsol": 2.34, "HSE06": 2.55, "DD-PBE0": 2.7}, "r²SCAN": {"lowest_site": {"film's_bonds_changed": {"broken": {"C–H": 1}}, "neighbours_Å": "H 1.58, C 2.02, O 2.38", "guest's_Bader_charge_e": 0.83, "cell's_moment_μB": 0, "highest_filled_level": {"over_the_film's_valence_edge_eV": 2.29, "share_on_the_guest": 0.5}, "lowest_empty_level": {"over_the_film's_valence_edge_eV": 5.64, "share_on_the_guest": 0.5}, "film's_strain_energy_eV": 4.91, "atoms_within_3.6_Å_of_the_guest_xyz": "H 0.26 1.56 0.10; C 1.86 -0.45 -0.63; O -0.92 0.44 -2.16; H 2.47 -0.29 0.27; H 1.91 -1.51 -0.88; Si -2.51 -0.01 -1.94; Si 2.50 0.64 -1.96; H -1.73 -2.32 -1.58; H -1.84 -0.32 2.78; O -3.16 0.97 -0.83; H -2.88 -1.83 -0.34; C -2.66 -1.77 -1.40; H 2.06 0.46 2.81; O 1.46 0.68 -3.20; Si -0.07 1.16 -3.41"}, "highest_top": {"distance_from_the_lowest_site_Å": 3.6, "film's_bonds_changed_since_then": {"made": {"C–H": 1}}, "neighbours_Å": "H 1.71, O 2.36", "guest's_Bader_charge_e": 0.24, "cell's_moment_μB": 0.0, "guest's_Hirshfeld_moment_μB": 0.1, "highest_filled_level": {"over_the_film's_valence_edge_eV": 3.86, "share_on_the_guest": 0.45}, "lowest_empty_level": {"over_the_film's_valence_edge_eV": 5.19, "share_on_the_guest": 0.47}, "film's_strain_energy_eV": 1.24, "atoms_within_3.6_Å_of_the_guest_xyz": "H 1.11 0.42 1.23; O 0.80 -2.14 0.61; C 0.72 -0.11 2.40; H -0.29 -0.14 2.80; H -2.47 -0.92 1.28; Si 1.55 -1.69 2.03; H -2.17 1.89 -1.41; H 1.33 0.60 2.97; H 2.03 2.29 1.36; H 1.35 1.72 -2.60; Si 0.13 -3.52 0.04; H 0.46 3.02 -1.80; O -0.38 -3.22 -1.45; H 1.60 -1.93 -2.57"}, "hops": [{"top_eV": 2.37, "neighbours_at_the_top_Å": "H 1.67", "next_site_eV": 1.11, "neighbours_there_Å": "O 2.35", "guest_moves_Å": 3.6, "film's_largest_move_Å": 2.1, "lesser_sites_passed": 5}, {"top_eV": 2.54, "neighbours_at_the_top_Å": "H 1.71, O 2.36", "next_site_eV": 0.09, "neighbours_there_Å": "H 1.59, C 2.01", "guest_moves_Å": 1.9, "film's_largest_move_Å": 2.5, "lesser_sites_passed": 1}, {"top_eV": 1.66, "neighbours_at_the_top_Å": "none (the nearest is H at 2.31)", "next_site_eV": 0.05, "neighbours_there_Å": "H 1.59, C 2.04, O 2.32", "guest_moves_Å": 5.4, "film's_largest_move_Å": 2.7, "lesser_sites_passed": 4}, {"top_eV": 2.53, "neighbours_at_the_top_Å": "H 1.72, O 2.33", "next_site_eV": 1.72, "neighbours_there_Å": "O 2.16, O 2.21", "guest_moves_Å": 2.2, "film's_largest_move_Å": 2.0}, {"top_eV": 1.27, "neighbours_at_the_top_Å": "O 2.20", "next_site_eV": 1.72, "neighbours_there_Å": "O 2.17, O 2.21", "guest_moves_Å": 0.0, "film's_largest_move_Å": 1.8, "lesser_sites_passed": 3}, {"top_eV": 2.27, "neighbours_at_the_top_Å": "H 1.71, O 2.28", "next_site_eV": 0.21, "neighbours_there_Å": "H 1.59, C 2.03", "guest_moves_Å": 2.5, "film's_largest_move_Å": 2.7, "lesser_sites_passed": 1}], "film's_bonds_changed_at_the_end": {"broken": {"C–H": 1}, "made": {"C–H": 1}}, "lasting_change_in_the_film_eV": 0.0}}, "cell 2": {"search": "9 paths that a learned potential proposed, 186 pulls (46 of them drawing together atoms of the film that had lost a bond) and 16 bands met 153 sites and 33 converged saddles, in 9,641 force calls, of which the last 3,694 gained little or nothing.", "barrier_eV": {"r²SCAN": 2.7, "r²SCAN+rVV10": 2.7, "PBEsol": 2.44, "HSE06": 2.78, "DD-PBE0": 3.06}, "r²SCAN": {"lowest_site": {"film's_bonds_changed": {"broken": {"C–H": 2}}, "neighbours_Å": "H 1.53, H 1.53, C 1.96, C 1.97", "guest's_Bader_charge_e": 1.46, "cell's_moment_μB": 0, "film's_strain_energy_eV": 9.52, "atoms_within_3.6_Å_of_the_guest_xyz": "H 0.83 -0.07 1.28; H 0.87 -0.49 -1.17; C -0.54 1.85 -0.36; C -1.52 -1.24 0.19; H -0.90 1.89 -1.39; H -1.12 -2.25 0.12; H -2.19 -1.09 -0.66; H -1.38 2.12 0.28; Si -2.42 -0.99 1.77; Si 0.84 3.06 -0.22; O 2.13 2.40 -0.94; H 3.36 -0.34 0.24; O -2.95 0.54 1.78; O -1.39 -1.25 3.02"}, "highest_top": {"distance_from_the_lowest_site_Å": 5.1, "film's_bonds_changed_since_then": {"broken": {"C–H": 1}, "made": {"C–H": 1}}, "neighbours_Å": "H 1.53, H 1.55, C 1.98", "guest's_Bader_charge_e": 0.98, "cell's_moment_μB": 0, "highest_filled_level": {"over_the_film's_valence_edge_eV": 2.05, "share_on_the_guest": 0.31}, "lowest_empty_level": {"over_the_film's_valence_edge_eV": 5.39, "share_on_the_guest": 0.26}, "film's_strain_energy_eV": 7.51, "atoms_within_3.6_Å_of_the_guest_xyz": "H 0.42 -1.32 0.65; H 1.21 0.78 -0.57; C -1.35 0.88 1.14; C 2.11 0.86 0.81; H -2.31 0.47 0.83; H -1.35 1.94 0.88; H 2.69 -0.05 0.73; H 2.59 1.64 0.22; H 1.35 -2.39 -1.48; Si -1.05 0.69 2.95; O 0.57 0.53 3.16; H -0.31 -2.93 -1.63; Si 1.76 1.44 2.52; H 0.21 3.46 -0.26"}, "hops": [{"top_eV": 2.54, "neighbours_at_the_top_Å": "H 1.54, H 1.54, C 1.97", "next_site_eV": 1.24, "neighbours_there_Å": "H 1.58, C 2.00", "guest_moves_Å": 1.3, "film's_largest_move_Å": 1.9}, {"top_eV": 2.6, "neighbours_at_the_top_Å": "H 1.74, H 1.75, C 2.05", "next_site_eV": 1.83, "neighbours_there_Å": "C 2.04, C 2.04", "guest_moves_Å": 4.1, "film's_largest_move_Å": 6.5, "lesser_sites_passed": 3}, {"top_eV": 2.63, "neighbours_at_the_top_Å": "H 1.56, H 1.74, C 2.00, C 2.01", "next_site_eV": 0.34, "neighbours_there_Å": "H 1.53, H 1.53, C 1.97, C 1.98", "guest_moves_Å": 1.3, "film's_largest_move_Å": 3.7, "lesser_sites_passed": 1}, {"top_eV": 2.7, "neighbours_at_the_top_Å": "H 1.53, H 1.55, C 1.98", "next_site_eV": 1.29, "neighbours_there_Å": "H 1.58, C 2.02, O 2.44", "guest_moves_Å": 0.5, "film's_largest_move_Å": 3.1}, {"top_eV": 2.44, "neighbours_at_the_top_Å": "H 1.70, H 1.72, C 2.02", "next_site_eV": 1.56, "neighbours_there_Å": "C 2.01, C 2.02", "guest_moves_Å": 2.2, "film's_largest_move_Å": 3.8, "lesser_sites_passed": 4}, {"top_eV": 2.41, "neighbours_at_the_top_Å": "H 1.73, H 1.74, C 2.03", "next_site_eV": 1.42, "neighbours_there_Å": "H 1.58, C 2.00", "guest_moves_Å": 3.8, "film's_largest_move_Å": 5.6, "lesser_sites_passed": 2}], "film's_bonds_changed_at_the_end": {"broken": {"C–H": 1}, "made": {"C–H": 2}}, "lasting_change_in_the_film_eV": 0.0}}, "cell 3": {"search": "6 paths that a learned potential proposed, 269 pulls (9 of them drawing together atoms of the film that had lost a bond) and 11 bands met 202 sites and 58 converged saddles, in 16,557 force calls, of which the last 3,953 gained little or nothing.", "barrier_eV": {"r²SCAN": 2.31, "r²SCAN+rVV10": 2.29, "PBEsol": 2.24, "HSE06": 2.35, "DD-PBE0": 2.47}, "r²SCAN": {"lowest_site": {"film's_bonds_changed": {"broken": {"C–H": 1}}, "neighbours_Å": "H 1.60, C 2.00, O 2.35", "guest's_Bader_charge_e": 0.86, "cell's_moment_μB": 0, "highest_filled_level": {"over_the_film's_valence_edge_eV": 2.26, "share_on_the_guest": 0.5}, "lowest_empty_level": {"over_the_film's_valence_edge_eV": 5.79, "share_on_the_guest": 0.49}, "film's_strain_energy_eV": 4.88, "atoms_within_3.6_Å_of_the_guest_xyz": "H -0.17 1.55 0.35; C -1.74 -0.10 -0.99; O 1.35 0.76 -1.77; H -2.46 0.03 -0.17; H -1.88 -1.10 -1.38; H 2.41 1.33 1.09; H 0.20 0.92 2.85; Si -2.09 1.17 -2.25; H 2.53 -2.12 -0.60; Si 2.62 -0.25 -2.16; Si 0.82 2.18 -2.50; H 3.36 -0.74 0.14; O -0.78 2.07 -2.65; H 1.52 -1.49 2.73; C 3.21 -1.30 -0.78"}, "highest_top": {"distance_from_the_lowest_site_Å": 0.7, "film's_bonds_changed_since_then": {"made": {"C–H": 1}}, "neighbours_Å": "H 1.73", "guest's_Bader_charge_e": 0.23, "cell's_moment_μB": 0.0, "guest's_Hirshfeld_moment_μB": 0.01, "highest_filled_level": {"over_the_film's_valence_edge_eV": 3.92, "share_on_the_guest": 0.52}, "lowest_empty_level": {"over_the_film's_valence_edge_eV": 5.42, "share_on_the_guest": 0.54}, "film's_strain_energy_eV": 0.97, "atoms_within_3.6_Å_of_the_guest_xyz": "H -0.95 1.35 0.49; C -2.00 1.33 -0.27; O 1.67 1.22 -1.55; H -2.63 0.45 -0.14; H 2.63 -1.57 -0.26; H -2.41 2.11 0.37; Si -1.94 1.91 -2.01; H 2.54 1.91 1.39; O -0.48 2.53 -2.35; Si 2.92 0.20 -1.92; H 0.09 1.16 3.30; H 1.63 -0.98 2.96; C 3.40 -0.83 -0.49; H 2.09 -2.25 1.83"}, "hops": [{"top_eV": 2.31, "neighbours_at_the_top_Å": "H 1.73", "next_site_eV": 1.95, "neighbours_there_Å": "O 2.05, O 2.39", "guest_moves_Å": 1.9, "film's_largest_move_Å": 2.9, "lesser_sites_passed": 3}, {"top_eV": 1.43, "neighbours_at_the_top_Å": "O 2.32", "next_site_eV": 2.0, "neighbours_there_Å": "O 2.17, O 2.30", "guest_moves_Å": 7.4, "film's_largest_move_Å": 1.9, "lesser_sites_passed": 7}, {"top_eV": 1.75, "top_is": "the highest point of a pull or a band, as no saddle converged", "neighbours_at_the_top_Å": "O 2.14", "next_site_eV": 0.69, "neighbours_there_Å": "O 1.81, O 2.42, Si 2.50", "guest_moves_Å": 2.3, "film's_largest_move_Å": 1.5, "lesser_sites_passed": 1}], "film's_bonds_changed_at_the_end": {"broken": {"Si–O": 1}, "made": {"C–H": 1}}, "lasting_change_in_the_film_eV": 0.0}}, "cell 4": {"search": "10 paths that a learned potential proposed, 287 pulls (27 of them drawing together atoms of the film that had lost a bond) and 14 bands met 223 sites and 48 converged saddles, in 16,906 force calls, of which the last 7,451 gained little or nothing.", "barrier_eV": {"r²SCAN": 2.79, "r²SCAN+rVV10": 2.73, "PBEsol": 2.55, "HSE06": 3.02, "DD-PBE0": 3.29}, "r²SCAN": {"lowest_site": {"film's_bonds_changed": {"broken": {"C–H": 2}}, "neighbours_Å": "H 1.52, H 1.53, C 1.97, C 1.97", "guest's_Bader_charge_e": 1.46, "cell's_moment_μB": 0, "film's_strain_energy_eV": 9.65, "atoms_within_3.6_Å_of_the_guest_xyz": "H 0.60 -0.22 1.39; H -1.39 0.62 0.21; C 1.11 1.26 -1.03; C -0.21 -1.71 -0.96; H -1.27 -1.97 -0.91; H 0.84 1.15 -2.09; H 0.03 -1.56 -2.01; H 0.85 2.28 -0.75; H -2.05 0.67 -1.94; O 3.05 -0.47 0.00; H 0.67 1.91 2.41; Si 2.91 0.95 -0.77; Si 0.77 -3.11 -0.26; O 0.55 -3.10 1.35"}, "highest_top": {"distance_from_the_lowest_site_Å": 2.2, "film's_bonds_changed_since_then": "none", "neighbours_Å": "H 1.52, H 1.54, C 1.99", "guest's_Bader_charge_e": 0.99, "cell's_moment_μB": 0, "highest_filled_level": {"over_the_film's_valence_edge_eV": 2.28, "share_on_the_guest": 0.32}, "lowest_empty_level": {"over_the_film's_valence_edge_eV": 5.75, "share_on_the_guest": 0.26}, "film's_strain_energy_eV": 7.67, "atoms_within_3.6_Å_of_the_guest_xyz": "H 1.12 -1.02 -0.14; H -1.32 -0.68 0.43; C 0.69 1.58 0.99; C -0.74 -1.29 1.83; H 0.54 2.45 0.35; H 0.11 1.73 1.90; H -0.57 -0.52 2.59; H -2.65 1.09 0.43; H -1.80 -1.56 1.88; Si 2.47 1.32 1.37; O 0.57 -1.87 -2.61; O 2.61 0.00 2.29; Si 0.29 -2.78 2.11; O 3.33 1.10 -0.02; O 2.91 -0.80 -1.87; O -1.66 -2.75 -1.58"}, "hops": [{"top_eV": 2.79, "neighbours_at_the_top_Å": "H 1.52, H 1.54, C 1.99", "next_site_eV": 0.92, "neighbours_there_Å": "H 1.60, C 2.07", "guest_moves_Å": 4.8, "film's_largest_move_Å": 4.9, "lesser_sites_passed": 3}, {"top_eV": 2.39, "neighbours_at_the_top_Å": "O 2.25", "next_site_eV": 2.65, "neighbours_there_Å": "O 2.34, O 2.37", "guest_moves_Å": 1.8, "film's_largest_move_Å": 1.9, "lesser_sites_passed": 1}, {"top_eV": 2.31, "neighbours_at_the_top_Å": "O 2.20", "next_site_eV": 2.83, "neighbours_there_Å": "O 2.16, O 2.37", "guest_moves_Å": 8.4, "film's_largest_move_Å": 2.0, "lesser_sites_passed": 8}], "film's_bonds_changed_at_the_end": {"made": {"C–H": 2}}, "lasting_change_in_the_film_eV": -1.4}}}, "doubts": ["Some of these results are doubtful; see the notes after them."], "notes_on_the_results": {"doubts": ["In cell 4 the single points put the barrier far from the search's own, so an electronic state probably differs."]}, "run_times": ["further relaxations at one charge, in r²SCAN at the searches' cutoff, in our DFT code, 4 runs (145 atoms): 2,084 to 3,048 s each on 8 vCPUs (AMD EPYC).", "a stretch of the search for hops, in r²SCAN at the searches' cutoff, in our DFT code, 8 runs (145 atoms): 504 to 8,068 s each on 8 vCPUs (AMD EPYC, Intel Xeon).", "searches for saddles and their ends with a learned potential, and not DFT, 8 runs (145 atoms): 736 to 1,162 s each on one shared H100.", "saddles from proposed paths, in r²SCAN at the searches' cutoff, in our DFT code, 4 runs (145 atoms): 3,655 to 6,223 s each on 8 vCPUs (AMD EPYC).", "a stretch of the search for hops, in r²SCAN at the searches' cutoff, in our DFT code, 9 runs (145 atoms): 3 to 9,670 s each on 16 vCPUs (AMD EPYC, Intel Xeon).", "single points in r²SCAN, with the search for lower states, in our DFT code, 11 runs (144 to 145 atoms): 146 to 1,621 s each on 8 vCPUs (AMD EPYC, AMD EPYC 9755, Intel Xeon).", "single points in r²SCAN, then r²SCAN+rVV10, then PBEsol, with the search for lower states, in our DFT code, 10 runs (145 atoms): 160 to 1,506 s each on 8 vCPUs (AMD EPYC, Intel Xeon).", "single points in HSE06, then DD-PBE0, with the search for lower states, in our DFT code, 4 runs (145 atoms): 370 to 1,427 s each on 16 vCPUs (AMD EPYC, Intel Xeon).", "single points in HSE06, then DD-PBE0, with the search for lower states, in our DFT code, 6 runs (145 atoms): 30 to 90 s each on one H100.", "relaxations of the film with the guest taken out, in r²SCAN at the searches' cutoff, in our DFT code, 4 runs (144 atoms): 367 to 912 s each on 4 vCPUs (Intel Xeon).", "bands that could complete a lower chain, in r²SCAN at the searches' cutoff, in our DFT code (145 atoms): 29 s on one H100."]}